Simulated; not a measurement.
{"material": "amorphous SiO₂/largely crystalline HfO₂ with an oxide layer of 50% La and 50% Zr", "family": "dipole layers between amorphous silica and largely crystalline hafnia", "design": {"dopant": "Zr", "codopant": "La", "share": 50}, "added_cations_1e14_per_cm2": {"La": 3.63, "Zr": 3.63}, "method": "Learned potentials made this structure. NEP89 quenched the two films, and PET-MAD relaxed them, and then, with every mass set to 25 u, melted the middle of the stack at 5000 K, held it at 3200 K for 4.5 ps, cooled it to 1400 K in 9 ps and then to 100 K, and relaxed it. r²SCAN at 500 eV (PAW, Γ point, dipole correction) then relaxed it for up to 12 steps, towards 0.12 eV/Å. Atoms tagged 0 stayed where the potentials put them, and those tagged 2 moved as one body. The undoped stacks' and crystalline oxides' values were calculated beforehand in the DFT code, with the same PAW files. A threshold shift is the vacuum step of a blank, which is the same stack with a layer of HfO₂, less this stack's.", "check_against_measurements": "This method missed its check: for six elements, differences between mean shifts were 0.32 V off, where 0.25 was allowed and predicting no change gives 0.44. That supports a large change's direction, and not its size. The other quantities are unchecked. No measured shift was compared for Zr.", "limits": "There is no silicon channel, gate metal or fixed charge, and the layer was put at the interface by hand. The potentials have no explicit long-range electrostatics. PET-MAD's energies favour large dipoles more than r²SCAN's do, so it probably exaggerates differences between layers. The slab's free faces can set its gap. The melt's height is fixed by an assumed volume for each oxide, which the added thickness mostly repeats.", "note": "This is one small glass. Its step scatters from glass to glass by 0.6 to 1.2 V, depending on the layer, so only the mean of many is a prediction. A state's shares are as the DFT code divides it among the atoms, and another division would give other shares.", "zero_of_the_shifts": "The blank only adds HfO₂ to HfO₂, which should shift nothing, yet its vacuum step lies 0.26 ± 0.05 V from that of the stack with no layer, for an unknown cause. So the zero of these shifts is unsure by about that much, and those from the blank were mostly more negative than the measured ones.", "threshold_shift_of_all_cells_V": {"mean": -0.437, "standard_error": 0.067, "cells": 128, "mean_from_the_stack_with_no_layer": -0.173}, "r2SCAN": {"vacuum_step_hafnia_less_silica_eV": -0.442, "slab_gap_eV": 4.291, "highest_filled_state_shares": {"O": 0.95, "Si": 0.0, "Hf": 0.05, "La": 0.0, "Zr": 0.0}, "lowest_empty_state_shares": {"O": 0.43, "Si": 0.0, "Hf": 0.36, "La": 0.14, "Zr": 0.08}, "threshold_shift_V": -0.105, "largest_force_left_eV_per_angstrom": 0.1, "dopants": {"La": {"effective_coordination_number": 5.08, "oxygen_bond_angstrom": 2.395, "share_of_its_oxygens_on_Si": 0.38, "share_of_its_oxygens_on_Hf": 0.48}, "Zr": {"effective_coordination_number": 5.21, "oxygen_bond_angstrom": 2.075, "share_of_its_oxygens_on_Si": 0.33, "share_of_its_oxygens_on_Hf": 0.44}}, "Si_O_Si_bridges": 43, "oxygens_on_one_Si": 10, "O_O_bonds": 0}, "structure_from_the_learned_potentials": {"cell_angstrom": [10.5, 10.5, 29.0], "elements": "O O Si Si O O O O O Si O O O Si Si Si O O Si O Si O O Si O Si O Si O O O O O O O Si Si O Si O Si Si Si O O O Si Si O Si O O O O Si O O Si O O O O O O Si O O O O O Si O Hf O O O O Hf Hf Hf O O O O O Hf O Hf O Hf O O O O Hf Hf O O Hf O O O Hf Hf Hf O O O O Hf O O Hf O O Hf Hf O O O O O O O O Hf O Hf O O O O Hf O O O Hf Hf O Hf O O Hf O O La O O O Zr O La O La Zr O O O O Zr La O O O O Zr", "tags": "0101110001010011111010110011101101100000001000010100000110111011010100112212122211112121211122221212111212221122211211221221111211121221222112121111111111111111111111", "positions_angstrom": [[4.548, 9.423, 6.131], [9.89, 3.658, 9.078], [1.286, 8.733, 8.74], [0.694, 2.766, 9.47], [2.067, 1.203, 13.009], [3.256, 0.982, 10.524], [8.358, 1.677, 8.301], [8.595, 7.397, 7.594], [8.01, 4.345, 7.406], [4.585, 6.595, 10.108], [7.079, 8.586, 5.641], [0.353, 2.095, 10.861], [4.397, 6.359, 8.518], [4.321, 5.8, 7.021], [4.192, 8.72, 12.233], [0.454, 7.171, 13.701], [9.303, 8.806, 9.983], [8.565, 6.409, 10.008], [2.363, 4.668, 13.684], [0.946, 1.65, 8.283], [9.354, 7.433, 9.047], [2.76, 8.645, 8.052], [5.885, 1.3, 9.574], [3.075, 0.365, 12.054], [8.089, 6.135, 5.415], [7.242, 4.876, 6.062], [7.746, 5.988, 12.47], [4.299, 1.895, 9.656], [1.773, 6.208, 13.719], [6.336, 0.711, 5.159], [4.382, 8.086, 10.73], [4.328, 3.302, 10.47], [6.229, 2.314, 7.198], [3.392, 5.742, 10.778], [4.704, 10.384, 12.25], [0.662, 1.818, 6.672], [0.393, 9.435, 6.065], [3.767, 2.085, 8.133], [6.037, 2.273, 5.601], [2.039, 2.406, 6.096], [8.977, 3.139, 7.87], [6.831, 1.205, 8.199], [10.442, 9.012, 11.159], [0.237, 0.528, 5.766], [6.647, 10.227, 7.578], [4.456, 2.57, 5.46], [3.451, 2.866, 6.715], [8.102, 6.406, 13.992], [1.895, 8.942, 5.623], [2.985, 4.198, 10.776], [9.952, 2.892, 6.587], [6.951, 3.549, 5.089], [3.434, 4.455, 6.998], [9.718, 8.455, 5.472], [8.378, 7.651, 6.007], [6.966, 0.108, 14.071], [1.939, 3.787, 9.614], [3.227, 8.516, 6.478], [7.862, 7.93, 14.372], [2.274, 3.985, 12.206], [0.156, 7.775, 12.206], [3.613, 6.975, 6.151], [2.639, 9.289, 12.293], [6.044, 6.056, 10.494], [6.135, 9.835, 6.08], [7.123, 8.322, 11.388], [0.512, 7.299, 8.916], [9.752, 6.101, 14.123], [0.296, 9.447, 7.678], [5.799, 5.492, 6.455], [7.377, 6.761, 11.104], [1.238, 9.397, 10.215], [1.665, 0.024, 22.381], [5.499, 8.778, 21.902], [9.426, 6.912, 19.905], [0.296, 0.028, 23.854], [1.472, 7.044, 20.278], [9.502, 1.773, 23.481], [1.664, 7.024, 22.38], [9.502, 8.772, 23.484], [4.982, 6.665, 16.135], [4.777, 7.998, 13.493], [1.241, 0.084, 16.773], [6.563, 10.478, 20.049], [5.545, 7.027, 23.86], [10.23, 9.015, 16.597], [8.356, 0.023, 23.91], [5.534, 5.25, 19.805], [2.776, 1.774, 22.098], [0.392, 5.368, 19.795], [6.664, 7.052, 20.268], [4.036, 10.384, 20.028], [0.297, 7.027, 23.855], [8.356, 3.524, 23.908], [4.249, 8.772, 23.485], [6.913, 7.024, 22.386], [4.227, 3.641, 19.772], [0.249, 5.28, 21.897], [7.95, 3.267, 18.535], [8.024, 1.774, 22.098], [4.295, 6.794, 19.302], [6.298, 0.351, 16.614], [8.019, 7.006, 18.482], [1.664, 3.524, 22.381], [5.251, 8.69, 19.652], [8.356, 7.023, 23.911], [5.545, 0.026, 23.859], [8.025, 5.275, 22.097], [1.499, 3.686, 20.137], [2.487, 10.297, 18.459], [8.027, 8.773, 22.098], [5.545, 3.526, 23.86], [4.248, 5.273, 23.486], [6.67, 8.544, 18.122], [1.274, 2.832, 17.086], [4.249, 1.773, 23.487], [4.991, 1.888, 16.544], [6.843, 5.306, 18.221], [0.25, 8.778, 21.898], [5.498, 5.279, 21.903], [1.571, 5.316, 18.036], [0.296, 3.525, 23.853], [3.104, 3.525, 23.908], [7.354, 5.375, 14.987], [9.454, 4.621, 18.592], [5.007, 1.663, 19.899], [6.843, 3.607, 20.297], [6.914, 0.023, 22.387], [1.349, 10.278, 20.099], [8.729, 1.547, 18.923], [9.331, 7.12, 16.952], [3.104, 0.024, 23.909], [0.172, 8.604, 19.847], [0.249, 1.779, 21.896], [2.778, 8.774, 22.094], [9.167, 9.197, 18.616], [9.501, 5.274, 23.483], [6.913, 3.524, 22.386], [5.498, 1.779, 21.902], [2.604, 3.554, 18.414], [3.471, 1.623, 18.272], [3.103, 7.024, 23.908], [7.649, 0.072, 18.212], [2.776, 5.274, 22.096], [3.553, 1.103, 15.48], [6.017, 8.783, 15.332], [6.162, 2.816, 15.263], [1.404, 3.734, 14.614], [8.76, 10.372, 16.337], [10.408, 1.535, 12.681], [9.85, 10.225, 12.056], [10.139, 4.641, 16.251], [4.199, 3.928, 16.947], [7.219, 10.468, 11.898], [5.403, 4.859, 15.436], [8.506, 3.026, 16.532], [1.206, 8.496, 18.057], [3.959, 9.047, 17.921], [6.165, 2.083, 18.317], [1.646, 1.67, 15.502], [3.08, 7.004, 17.32], [3.909, 4.721, 14.144], [10.276, 1.403, 14.728], [8.483, 1.977, 13.033], [0.557, 8.261, 14.9], [8.037, 1.495, 15.04]]}, "structure_after_r2SCAN": {"cell_angstrom": [10.5, 10.5, 29.0], "elements": "O O Si Si O O O O O Si O O O Si Si Si O O Si O Si O O Si O Si O Si O O O O O O O Si Si O Si O Si Si Si O O O Si Si O Si O O O O Si O O Si O O O O O O Si O O O O O Si O Hf O O O O Hf Hf Hf O O O O O Hf O Hf O Hf O O O O Hf Hf O O Hf O O O Hf Hf Hf O O O O Hf O O Hf O O Hf Hf O O O O O O O O Hf O Hf O O O O Hf O O O Hf Hf O Hf O O Hf O O La O O O Zr O La O La Zr O O O O Zr La O O O O Zr", "tags": "0101110001010011111010110011101101100000001000010100000110111011010100112212122211112121211122221212111212221122211211221221111211121221222112121111111111111111111111", "positions_angstrom": [[4.548, 9.423, 6.131], [9.887, 3.63, 9.094], [1.286, 8.733, 8.74], [0.696, 2.744, 9.484], [2.299, 1.03, 13.018], [3.37, 0.891, 10.516], [8.358, 1.677, 8.301], [8.595, 7.397, 7.594], [8.01, 4.345, 7.406], [4.662, 6.482, 10.107], [7.079, 8.586, 5.641], [0.403, 1.991, 10.844], [4.397, 6.359, 8.518], [4.321, 5.8, 7.021], [4.366, 8.577, 12.216], [0.783, 6.804, 13.54], [9.353, 8.698, 10.088], [8.611, 6.273, 9.931], [2.757, 4.392, 13.66], [0.946, 1.65, 8.283], [9.363, 7.383, 9.054], [2.76, 8.645, 8.052], [5.912, 1.265, 9.56], [3.276, 0.211, 12.019], [8.089, 6.135, 5.415], [7.242, 4.876, 6.062], [7.925, 5.608, 12.36], [4.342, 1.847, 9.631], [2.161, 5.932, 13.656], [6.336, 0.711, 5.159], [4.548, 7.98, 10.702], [4.394, 3.267, 10.396], [6.229, 2.314, 7.198], [3.441, 5.668, 10.785], [4.893, 10.232, 12.199], [0.662, 1.818, 6.672], [0.393, 9.435, 6.065], [3.767, 2.085, 8.133], [6.037, 2.273, 5.601], [2.039, 2.406, 6.096], [8.977, 3.139, 7.87], [6.831, 1.205, 8.199], [10.603, 8.791, 11.199], [0.237, 0.528, 5.766], [6.647, 10.227, 7.578], [4.456, 2.57, 5.46], [3.451, 2.866, 6.715], [8.46, 5.913, 13.866], [1.895, 8.942, 5.623], [3.046, 4.121, 10.749], [9.952, 2.892, 6.587], [6.951, 3.549, 5.089], [3.434, 4.455, 6.998], [9.718, 8.455, 5.472], [8.378, 7.651, 6.007], [7.349, -0.373, 13.928], [1.942, 3.762, 9.626], [3.227, 8.516, 6.478], [8.176, 7.383, 14.385], [2.452, 3.749, 12.191], [0.443, 7.453, 12.062], [3.613, 6.975, 6.151], [2.813, 9.145, 12.242], [6.1, 5.858, 10.464], [6.135, 9.835, 6.08], [7.22, 8.035, 11.483], [0.512, 7.299, 8.916], [10.122, 5.665, 13.865], [0.296, 9.447, 7.678], [5.799, 5.492, 6.455], [7.462, 6.503, 11.096], [1.3, 9.354, 10.22], [2.192, -0.497, 22.22], [6.026, 8.257, 21.741], [9.935, 6.408, 19.741], [0.823, -0.493, 23.693], [1.979, 6.531, 20.109], [10.029, 1.252, 23.32], [2.191, 6.503, 22.219], [10.029, 8.251, 23.323], [5.482, 6.171, 15.971], [4.895, 7.817, 13.474], [1.671, -0.399, 16.57], [7.055, 9.958, 19.899], [6.072, 6.506, 23.699], [10.666, 8.555, 16.47], [8.883, -0.498, 23.749], [6.029, 4.736, 19.654], [3.304, 1.253, 21.936], [0.884, 4.86, 19.641], [7.18, 6.544, 20.105], [4.524, 9.849, 19.842], [0.824, 6.506, 23.694], [8.883, 3.003, 23.747], [4.776, 8.252, 23.324], [7.44, 6.503, 22.225], [4.723, 3.136, 19.62], [0.776, 4.759, 21.736], [8.433, 2.747, 18.438], [8.552, 1.253, 21.937], [4.805, 6.294, 19.147], [6.784, -0.061, 16.449], [8.506, 6.499, 18.334], [2.191, 3.003, 22.22], [5.749, 8.178, 19.483], [8.883, 6.502, 23.75], [6.072, -0.495, 23.698], [8.552, 4.754, 21.936], [2.003, 3.184, 19.998], [2.966, 9.788, 18.264], [8.554, 8.252, 21.937], [6.072, 3.005, 23.699], [4.776, 4.752, 23.325], [7.163, 8.051, 17.951], [1.715, 2.303, 17.022], [4.776, 1.252, 23.326], [5.404, 1.431, 16.445], [7.331, 4.804, 18.071], [0.777, 8.257, 21.737], [6.026, 4.758, 21.742], [2.054, 4.816, 17.892], [0.823, 3.004, 23.692], [3.631, 3.004, 23.747], [7.86, 4.764, 14.834], [9.935, 4.097, 18.459], [5.476, 1.142, 19.766], [7.338, 3.113, 20.158], [7.441, -0.498, 22.226], [1.87, 9.751, 19.925], [9.223, 1.025, 18.799], [9.833, 6.587, 16.811], [3.631, -0.497, 23.748], [0.686, 8.086, 19.69], [0.776, 1.258, 21.734], [3.305, 8.253, 21.933], [9.658, 8.697, 18.47], [10.028, 4.753, 23.322], [7.44, 3.003, 22.225], [6.025, 1.258, 21.741], [3.072, 3.057, 18.277], [3.95, 1.125, 18.138], [3.63, 6.503, 23.746], [8.141, -0.424, 18.07], [3.304, 4.753, 21.935], [3.961, 0.678, 15.371], [6.345, 8.366, 15.238], [6.528, 2.324, 15.097], [1.914, 3.487, 14.701], [9.225, 9.926, 16.194], [10.613, 1.319, 12.657], [10.093, 9.946, 12.194], [10.479, 4.142, 16.087], [4.666, 3.474, 16.809], [7.45, 10.237, 11.793], [5.859, 4.369, 15.278], [8.813, 2.555, 16.449], [1.701, 8.005, 17.875], [4.453, 8.553, 17.708], [6.63, 1.582, 18.201], [2.043, 1.246, 15.384], [3.553, 6.478, 17.176], [4.343, 4.394, 13.97], [10.574, 1.324, 14.697], [8.691, 1.651, 12.976], [0.838, 7.912, 14.704], [8.353, 1.052, 14.984]]}, "run_times": ["melt and quench of 2 cells with the learned potential PET-MAD, 64 runs (166 atoms): 2,901 to 5,282 s each on 4 vCPUs (AMD EPYC, Intel Xeon).", "r²SCAN relaxation, 128 runs (166 atoms): 140 to 1,942 s each on 16 vCPUs (AMD EPYC, Intel Xeon).", "HSE06 single point, 4 runs (166 atoms): 425 to 568 s each on 16 vCPUs (AMD EPYC)."]}